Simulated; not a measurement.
{"subject": "A step of wet etching: the Si–Ge bond of SiH(GeH₃)₂–GeH₃, attacked in water by H₃O⁺ (hydrolysis), with 3 further water molecules", "context": "The cluster is a free molecule that stands for one site of SiGe, with no lattice to hold it. The etchant is met in acid baths. Clusters and etchants are crossed systematically, so this needn't be a workable etch, and one step's rate isn't a film's etch rate.", "cluster_smiles": "[GeH3][SiH:1]([GeH3])[GeH3:2]", "etchant_smiles": "[OH3+:3]", "numbered_atoms": "1 is the centre, 2 leaves it, and 3 or an atom like it attacks. Protons on N, O, S and halogens are free to move, so the names are of the starting forms.", "total_charge": 1, "method": {"search": "A learned potential (OrbMol-v2), with a correction for the solvent that we fitted to DFT, searched at random for the complexes, intermediates and saddles, with protons passing directly or by way of the other molecules. It kept only paths on which the named etchant breaks the named bond, though a water may bind the centre too, and which leave the cluster's other bonds whole. So an attack by another of the molecules, on another bond or on a capping group may be faster. Most of that search ran on a quicker network that we taught to copy the potential, which then refined the lowest. All structures are closed shells, so no path by way of radicals, or of the solid's own electrons and holes, was searched.", "structures_and_vibrations": "B3LYP-D4 in PySCF, in a C-PCM continuum of water with SMD's radii (but at least 2 Å for metals), then converged the lowest candidates, followed each saddle downhill to both its ends by relaxations in short steps, and gave the vibrations, by differences of its forces. Its basis is def2-SVP on H to F, and def2-TZVP on heavier atoms without the main groups' f functions, with diffuse functions on N, chalcogens and halogens. Every structure, vibration and energy here is from DFT or beyond. ", "energies": "Final energies are single points by PySCF, in the def2-TZVPD basis with density fitting, in SMD's continuum of water at 25 °C, with SMD18's radii for Br and I and at least 2 Å for each metal. Elements past Kr have def2's scalar-relativistic core potentials, and there is no other relativity, no spin–orbit coupling and no counterpoise correction. The second continuum is C-PCM, with 1.2 times the van der Waals radii (1.32 Å for H, and at least 2.4 Å for metals) and no surface tensions. The values in a vacuum are on the same structures. There most ions with two or more negative charges don't bind their last electrons, which only the basis holds in. CCSD(T) is a composite estimate of its basis limit in a vacuum, with ωB97M-V's solvation energy added: Hartree–Fock in quadruple zeta, MP2's correlation extrapolated from triple and quadruple zeta (both by PySCF), and Psi4's DLPNO-CCSD(T) less its local MP2 in triple zeta, with its normal cut-offs, but for a tight one on pairs and looser ones on triples. The bases are jun-cc-pV(n+d)Z for H, B to F and Al to Cl, cc-pwCVnZ for the d block, and aug-cc-pwCVnZ less its highest diffuse shell for the heavier p block, with core potentials from Cu on. The d block's outer cores and the heavier p block's d shells are correlated, and other cores are frozen. On 14 small reactions of ours, the local approximation was 0.014 eV (0.6% of their mean size) from canonical CCSD(T) on average, and at most 0.04 eV (3%), and bound every complex a little too weakly.", "charges_and_bond_orders": "Charges, Wiberg's bond orders (both in intrinsic atomic orbitals) and frontier levels are ωB97M-V's in SMD. Atoms are numbered by their lines in that point's own structure, and angles are in degrees.", "free_energies": "A free energy adds to each method's energy the zero-point and thermal terms of a rigid rotor and harmonic oscillator, with Grimme's free-rotor entropy for soft modes, at 1 mol/L. Each state is the lowest arrangement that was found for it, with no symmetry number or entropy of conformers, so values are for one bond. Changes of conformer and of hydrogen bonds, the moves of protons away from an intermediate's centre or within the reactants' and products' complexes, and a metal's uptake of water are all taken to be fast.", "barriers_and_rates": "The barrier is the largest rise in free energy along the path, from the separate reactants, their complex, or any intermediate that is reached before that rise's top. B3LYP-D4, with estimated thermal terms, judges which minima off the path are so reached. But where such a minimum seemed deep enough to raise the barrier, and its way in lay within about 30 kJ/mol of that top, ωB97M-V at 25 °C settles it for all methods. Every method's barrier is along the path that is lowest by ωB97M-V, which needn't be its own lowest. Rates are Eyring's, with no tunnelling or recrossing. The continuum is that of pure water at 25 °C at every temperature, which is a rough stand-in for a hot or concentrated bath, and its own entropy is counted in the energy. Bringing molecules together costs a gas's entropy here, so a barrier from the separate reactants probably grows too fast with temperature, by roughly 15 kJ/mol in 100 K, and these rates give no reliable activation energy."}, "known_errors": "These calculations missed their check against measurements, in every method. On 31 measured rates of molecules in water, ωB97M-V's barriers are 13 kJ/mol (17%) off on average, which is over a hundredfold in rate. It orders 49 of 53 clearly different pairs of molecules' rates rightly, but its differences are about as far off as the measured ones are large. Against 19 etch rates of Si, Ge and their compounds, each taken as one site's barrier, it's 27 kJ/mol (30%) off, and orders only 16 of 21 clear pairs rightly, so it doesn't predict selectivities. Its 22 activation energies are 30 kJ/mol (51%) too low on average. No molecule tested an oxidation, fluoride's attack on Si, or any bond of Si or Ge but Si–O, and nothing tested HfO₂, ZrO₂, a low-k film or any III–V compound but AlN. For bonds of Ge, ωB97M-V rightly makes SiGe slower than Si in TMAH, but with a barrier 40 kJ/mol (46%) too high. That of Ge in H₂O₂ is 57 (83%) too high, which wrongly makes it slower than Si there, though it really etches far faster. H₃O⁺ has to stay beside the bond, and one of its own few waters attacks, so its barrier is probably higher than in a bath. Water's own path also runs in such a bath, so a barrier above water's doesn't mean that this etchant slows the step. In our own tests, three new searches in place of the one, with an earlier and less thorough way of following them up, moved 102 barriers by 4 kJ/mol (6%) on average, 13 of them by over 10, and by at most 26. Converging and vibrating the structures again in a triple-zeta basis on every atom moved 21 smaller cases' barriers by 1.2 kJ/mol (1.4%) on average, and by at most 4. The forces leave out the grid's response. Adding it, on a finer grid, moved 34 structures' free energies by 0.3 kJ/mol on average (0.4% of a typical barrier), and by at most 3.", "separate_reactants": {"about": "The zero of every level is the cluster alone at 1 mol/L, and the etchant together with its waters at 1 mol/L, each in the continuum.", "cluster": {"centre": "Si2", "centre's_charge": 0.14, "centre's_neighbours": [{"atoms": "Si2–Ge4", "group": "GeH₃, which leaves", "length_ang": 2.39, "bond_order": 0.99, "charge": 0.24}, {"atoms": "Si2–Ge1", "group": "GeH₃", "length_ang": 2.39, "bond_order": 0.99, "charge": 0.24, "angle_from_the_leaving_atom": 110}, {"atoms": "Si2–Ge3", "group": "GeH₃", "length_ang": 2.391, "bond_order": 0.99, "charge": 0.24, "angle_from_the_leaving_atom": 110}, {"atoms": "Si2–H8", "group": "H", "length_ang": 1.49, "bond_order": 0.96, "charge": -0.1, "angle_from_the_leaving_atom": 109}], "highest_filled_eV": -9.488, "lowest_empty_eV": 1.269}, "etchant_with_its_waters": {"molecules": "H₃O⁺ + 3 H₂O", "highest_filled_eV": -12.24, "imaginary_modes_counted_as_real_per_cm": ["30i"]}}, "mechanism": "direct: no adduct of the new group was found to lie on the path", "lowest_path_found": [{"point": "the reactants' complex", "molecules": "Ge₃SiH₁₀ + H₃O⁺ + 3 H₂O", "free_energy_at_25_C_kJ_per_mol": {"ωB97M-V": 34.7, "PBE0-D3(BJ)": 30.4, "r²SCAN-D4": 35.3, "LC-ωPBE-D3(BJ)": 32.9, "ωB97M-V in C-PCM": 51.9}, "energy_without_thermal_terms_by_ωB97M-V_kJ_per_mol": -24.7, "centre": "Si2", "centre's_charge": 0.13, "centre's_neighbours": [{"atoms": "Si2–Ge4", "group": "GeH₃, which leaves", "length_ang": 2.392, "bond_order": 0.99, "charge": 0.25}, {"atoms": "Si2–Ge1", "group": "GeH₃", "length_ang": 2.39, "bond_order": 0.99, "charge": 0.26, "angle_from_the_leaving_atom": 112}, {"atoms": "Si2–Ge3", "group": "GeH₃", "length_ang": 2.392, "bond_order": 0.99, "charge": 0.25, "angle_from_the_leaving_atom": 109}, {"atoms": "Si2–H12", "group": "H", "length_ang": 1.487, "bond_order": 0.95, "charge": -0.1, "angle_from_the_leaving_atom": 109}]}, {"point": "saddle 1", "what": "Between the two ends of its descents, Si2–O7 forms, Si2–Ge4 breaks, H24 moves from O7 to O6 and H27 moves from O8 to Ge4.", "unstable_mode_per_cm": "516i", "that_mode_mostly_changes": ["O7–H24", "O6–H24"], "free_energy_at_25_C_kJ_per_mol": {"ωB97M-V": 170.9, "PBE0-D3(BJ)": 170.7, "r²SCAN-D4": 165.8, "LC-ωPBE-D3(BJ)": 183.9, "ωB97M-V in C-PCM": 193.2}, "energy_without_thermal_terms_by_ωB97M-V_kJ_per_mol": 113.4, "centre": "Si2", "centre's_charge": 0.61, "centre's_neighbours": [{"atoms": "Si2–Ge4", "group": "GeH₃, which leaves", "length_ang": 3.253, "bond_order": 0.2, "charge": -0.29}, {"atoms": "Si2–Ge1", "group": "GeH₃", "length_ang": 2.392, "bond_order": 0.97, "charge": 0.21, "angle_from_the_leaving_atom": 81}, {"atoms": "Si2–Ge3", "group": "GeH₃", "length_ang": 2.391, "bond_order": 0.98, "charge": 0.24, "angle_from_the_leaving_atom": 80}, {"atoms": "Si2–O7", "group": "OH", "length_ang": 1.784, "bond_order": 0.55, "charge": -0.77, "hydrogen_bonds_accepted": 1, "angle_from_the_leaving_atom": 172}, {"atoms": "Si2–H12", "group": "H", "length_ang": 1.474, "bond_order": 0.93, "charge": -0.12, "angle_from_the_leaving_atom": 78}], "other_changing_bonds": [{"atoms": "Ge4–H27", "length_ang": 2.228, "bond_order": 0.18}, {"atoms": "O6–H24", "length_ang": 1.19, "bond_order": 0.43}, {"atoms": "O7–H24", "length_ang": 1.227, "bond_order": 0.4}, {"atoms": "O8–H27", "length_ang": 1.038, "bond_order": 0.65}]}, {"point": "the products' complex", "molecules": "Ge₂SiH₈O + GeH₄ + H₃O⁺ + 2 H₂O", "free_energy_at_25_C_kJ_per_mol": {"ωB97M-V": -3.1, "PBE0-D3(BJ)": 9.5, "r²SCAN-D4": 4.3, "LC-ωPBE-D3(BJ)": 1.6, "ωB97M-V in C-PCM": 17.9}, "energy_without_thermal_terms_by_ωB97M-V_kJ_per_mol": -56.1, "centre": "Si2", "centre's_charge": 0.74, "centre's_neighbours": [{"atoms": "Si2–Ge4", "group": "GeH₄, which leaves", "length_ang": 4.748, "bond_order": 0, "charge": 0.39}, {"atoms": "Si2–Ge1", "group": "GeH₃", "length_ang": 2.39, "bond_order": 0.98, "charge": 0.22}, {"atoms": "Si2–Ge3", "group": "GeH₃", "length_ang": 2.395, "bond_order": 0.96, "charge": 0.19}, {"atoms": "Si2–O7", "group": "OH", "length_ang": 1.693, "bond_order": 0.7, "charge": -0.84, "hydrogen_bonds_accepted": 1}, {"atoms": "Si2–H12", "group": "H", "length_ang": 1.488, "bond_order": 0.92, "charge": -0.14}], "imaginary_modes_counted_as_real_per_cm": ["60i"]}], "barrier": {"at_25_C_kJ_per_mol": {"ωB97M-V": 170.9, "PBE0-D3(BJ)": 170.7, "r²SCAN-D4": 165.8, "LC-ωPBE-D3(BJ)": 183.9, "ωB97M-V in C-PCM": 193.2}, "range_over_the_methods_kJ_per_mol": 27.4, "that_range_as_percent_of_ωB97M-V's_barrier": 16, "by_ωB97M-V_it_runs": "from the separate reactants to saddle 1", "its_parts_by_ωB97M-V_kJ_per_mol": {"energy_in_a_vacuum": 213.7, "the_continuum": -100.3, "zero_point_energy": -1.5, "thermal_enthalpy": -4.0, "minus_T_times_entropy": 62.9}, "the_same_rise_by_the_structures'_B3LYP-D4_kJ_per_mol": 184.1}, "rates": [{"celsius": 25, "barrier_by_ωB97M-V_kJ_per_mol": 170.9, "log10_of_the_rate_per_second_with_1_mol_per_L_of_etchant": {"ωB97M-V": -17.1, "PBE0-D3(BJ)": -17.1, "r²SCAN-D4": -16.3, "LC-ωPBE-D3(BJ)": -19.4, "ωB97M-V in C-PCM": -21.0}, "log10_of_the_dilute_rate_constant_from_the_separate_reactants_by_ωB97M-V_L_per_mol_s": -17.1}, {"celsius": 80, "barrier_by_ωB97M-V_kJ_per_mol": 182.1, "log10_of_the_rate_per_second_with_1_mol_per_L_of_etchant": {"ωB97M-V": -14.1, "PBE0-D3(BJ)": -14.0, "r²SCAN-D4": -13.3, "LC-ωPBE-D3(BJ)": -16.0, "ωB97M-V in C-PCM": -17.4}}, {"celsius": 160, "barrier_by_ωB97M-V_kJ_per_mol": 198.3, "log10_of_the_rate_per_second_with_1_mol_per_L_of_etchant": {"ωB97M-V": -11.0, "PBE0-D3(BJ)": -10.9, "r²SCAN-D4": -10.4, "LC-ωPBE-D3(BJ)": -12.5, "ωB97M-V in C-PCM": -13.6}}], "net_reaction": {"about": "That bond's reaction with the neutral reagent, between separate molecules in the continuum with no explicit water, each at 1 mol/L but for water, which is pure. Against eight measured equilibria, ωB97M-V's net reactions are 28 kJ/mol (109%) too favourable for the four in which HF replaces a borate's OH, and 6 (47%) off on average for the rest.", "smiles": "O + [GeH3][SiH]([GeH3])[GeH3] >> O[SiH]([GeH3])[GeH3] + [GeH4]", "free_energy_at_25_C_kJ_per_mol": {"ωB97M-V": -49.6, "PBE0-D3(BJ)": -32.9, "r²SCAN-D4": -45.8, "LC-ωPBE-D3(BJ)": -39.9, "CCSD(T)": -44.1, "ωB97M-V in C-PCM": -53.7}, "energy_without_thermal_terms_by_ωB97M-V_kJ_per_mol": -30.7}, "other_saddles_or_held_points": {"about": "These are the structures' own B3LYP-D4 energies, with no thermal terms, above the reactants' complex. None is on the paths above.", "list": [{"between": ["the products' complex", "an intermediate with the bond broken and a new group on the centre"], "is_a_saddle": true, "energy_kJ_per_mol": 127.6, "changing_bonds_ang": ["Ge–H 2.00", "O–H 1.13"]}, {"between": ["the products' complex", "an intermediate with the bond broken and a new group on the centre"], "is_a_saddle": true, "energy_kJ_per_mol": 139.9, "changing_bonds_ang": ["Ge–H 2.06", "O–H 1.14", "O–H 1.29", "O–H 1.09"]}, {"between": ["the reactants' complex", "an intermediate with the bond broken and a new group on the centre"], "is_a_saddle": false, "energy_kJ_per_mol": 171.1, "changing_bonds_ang": ["Si–Ge 4.71"]}, {"between": ["the reactants' complex", "an intermediate with the bond broken and a new group on the centre"], "is_a_saddle": false, "energy_kJ_per_mol": 172.5, "changing_bonds_ang": ["Si–Ge 4.71"]}]}, "starts_in_the_search": 8520, "series": ["Si–GeH₃, with H or GeH₃ on the centre, in which what changes is the number of GeH₃ groups on the centre", "SiH–GeH₃, with SiH₃ or GeH₃ on the centre, in which what changes is the number of GeH₃ groups on the centre", "MH with three M′H₃ groups, one of which leaves, in which what changes is the elements M and M′", "SiH(GeH₃)₂–GeH₃ with each etchant"], "structures_ang": {"the separate cluster": ["Ge -1.909 -0.690 0.993", "Si -0.333 0.466 -0.381", "Ge 1.278 1.575 0.994", "Ge 0.770 -1.084 -1.828", "H -2.629 0.277 1.957", "H -1.181 -1.755 1.840", "H -2.979 -1.405 0.141", "H -1.051 1.481 -1.202", "H 0.602 2.580 1.951", "H 2.040 0.540 1.848", "H 2.310 2.343 0.141", "H 1.814 -0.373 -2.716", "H 1.503 -2.151 -0.988", "H -0.236 -1.806 -2.750"], "the reactants' complex": ["Ge 2.718 -0.391 0.493", "Si 0.528 0.277 1.178", "Ge 0.693 1.816 3.001", "Ge -0.801 -1.596 1.845", "O 0.579 1.815 -2.610", "O -1.168 -0.083 -2.582", "O 0.119 -2.216 -1.957", "O -3.013 0.435 -0.852", "H 3.564 0.834 0.086", "H 2.675 -1.353 -0.715", "H 3.443 -1.118 1.644", "H -0.142 0.963 0.041", "H 1.413 1.152 4.194", "H 1.493 3.073 2.596", "H -0.704 2.268 3.476", "H -0.369 -2.095 3.239", "H -2.293 -1.199 1.914", "H -0.677 -2.783 0.864", "H 0.630 2.260 -1.748", "H -0.502 0.692 -2.583", "H 0.386 2.520 -3.249", "H -0.661 -0.932 -2.311", "H -1.889 0.105 -1.883", "H 1.036 -1.983 -1.730", "H -0.240 -2.603 -1.141", "H -3.897 0.211 -1.186", "H -2.921 -0.067 -0.025"], "saddle 1": ["Ge -0.784 -1.461 -1.244", "Si 0.479 0.522 -0.802", "Ge 0.247 2.333 -2.345", "Ge -2.474 1.585 0.054", "O 0.753 -1.867 2.129", "O 3.065 -1.277 0.807", "O 2.166 -0.008 -1.043", "O -1.081 -0.095 2.433", "H -1.946 -1.175 -2.212", "H -1.355 -2.086 0.044", "H 0.143 -2.510 -1.908", "H 0.683 0.895 0.609", "H 1.296 2.146 -3.463", "H 0.509 3.682 -1.648", "H -1.152 2.359 -2.984", "H -2.300 3.139 -0.180", "H -3.676 1.664 1.089", "H -3.323 1.250 -1.233", "H 0.933 -2.270 2.996", "H 0.368 -2.582 1.591", "H -1.878 -0.538 2.783", "H 3.654 -0.720 1.345", "H 2.282 -1.511 1.379", "H 2.663 -0.652 -0.124", "H 2.434 -0.373 -1.903", "H -0.348 -0.812 2.291", "H -1.358 0.358 1.541"], "the products' complex": ["Ge 1.232 2.367 -1.049", "Si -0.756 1.905 0.196", "Ge -0.271 1.515 2.508", "Ge -1.954 -2.444 1.678", "O 0.055 -1.355 -1.465", "O 1.129 -0.541 -3.653", "O -1.452 0.548 -0.539", "O 1.757 -1.459 0.448", "H 0.947 2.403 -2.565", "H 2.311 1.300 -0.781", "H 1.788 3.739 -0.620", "H -1.715 3.036 0.074", "H 0.850 0.470 2.665", "H 0.204 2.838 3.146", "H -1.514 1.021 3.277", "H -2.584 -3.343 2.756", "H -1.592 -3.290 0.446", "H -2.963 -1.353 1.275", "H -0.582 -0.631 -1.157", "H 1.972 -0.981 -3.851", "H -0.687 -1.780 2.241", "H 1.348 0.404 -3.584", "H 0.509 -1.032 -2.326", "H 0.764 -1.424 -0.723", "H -2.250 0.166 -0.136", "H 2.213 -0.601 0.469", "H 1.238 -1.482 1.270"]}, "run_times": ["search by a learned potential (OrbMol-v2) plus a model of solvation (27 atoms): 544 s on 32 vCPUs (Intel Xeon).", "convergence of saddles, with the descents to their ends, by B3LYP-D4 in C-PCM water, in PySCF, 6 runs (27 atoms): 704 to 2,938 s each on 8 vCPUs (AMD EPYC, Intel Xeon).", "relaxation of the lowest candidates by B3LYP-D4 in C-PCM water, in PySCF, 2 runs (27 atoms): 487 to 624 s each on 8 vCPUs (AMD EPYC).", "vibrations by B3LYP-D4 in C-PCM water, in PySCF, 4 runs (14 to 27 atoms): 179 to 1,525 s each on 16 vCPUs (AMD EPYC).", "def2-TZVPD single points in PySCF, in four functionals in SMD water, and in ωB97M-V also in C-PCM and a vacuum, 11 runs (3 to 27 atoms): 18 to 1,262 s each on 4 vCPUs (AMD EPYC, Intel Xeon).", "search by a learned potential (OrbMol-v2) plus a model of solvation, 3 runs (12 to 14 atoms): 19 to 310 s each on 16 vCPUs (AMD EPYC, Intel Xeon).", "relaxation of the lowest candidates by B3LYP-D4 in C-PCM water, in PySCF, 5 runs (3 to 14 atoms): 17 to 132 s each on 4 vCPUs (AMD EPYC).", "vibrations by B3LYP-D4 in C-PCM water, in PySCF, 4 runs (3 to 13 atoms): 7 to 295 s each on 4 vCPUs (AMD EPYC, Intel Xeon).", "search by a learned potential (OrbMol-v2) plus a model of solvation, 2 runs (3 to 5 atoms): 10 to 15 s each on 4 vCPUs (AMD EPYC)."]}